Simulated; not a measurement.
{"formula": "Ba4SrBr10", "space_group": "I4/m", "property": "Bader charges", "method": {"name": "r²SCAN+rVV10, with Bader's analysis of the density", "program": "our DFT code", "known_error": "In our tests on over 100 crystals, our DFT code's and VASP's mean charges of an element differed by 0.01 e in the median, and by about 0.3 e at most, in perchlorates, where our DFT code's match a calculation with all the electrons."}, "notes": ["A Bader charge is not an oxidation state: in a salt it's usually smaller, and in an alloy it also counts how the atoms share the space.", "Our own script averages the atoms' charges, and gives any maximum of the density on a bond between two like atoms of a non-metal or metalloid to those atoms.", "The remaining notes are on the crystal's structure and ground state.", "The gap of a halide in r²SCAN+rVV10 is typically 25 to 35% too narrow, by our tests."], "structure": {"cell": {"a": 12.019, "c": 7.606}, "sites": [["Ba", "8h", 0.2015, 0.3997, 0], ["Sr", "2a", 0, 0, 0], ["Br", "4d", 0, 0.5, 0.25], ["Br", "16i", 0.0982, 0.1957, 0.2443]], "relaxed_in": "r²SCAN+rVV10", "starting_structure": "a calculated one from the Alexandria database"}, "values": {"mean_charges_e": {"Ba": 1.58, "Sr": 1.63, "Br": -0.8}, "mean_basin_volumes_Å3": {"Ba": 27.5, "Sr": 20.2, "Br": 39.7}}, "ground_state": {"method": "r²SCAN+rVV10", "program": "our DFT code", "energy_above_hull_meV_per_atom": 28, "magnetic_order": "none"}, "notes_on_the_results": {"notes": ["The basins leave out 4% of the cell, where the density is under 0.001 electrons per bohr³."]}, "run_times": {"this_property": ["Our DFT code, r²SCAN+rVV10 single point with Bader charges (15 atoms, 81 k-points): 17 s on 16 vCPUs (Intel Xeon)."]}}